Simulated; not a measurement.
{"formula": "AgMgF4", "space_group": "P2_1/c", "property": "orbital make-up of the electronic states", "method": {"name": "r²SCAN, with Löwdin's projections of the states", "program": "our DFT code", "known_error": "In our tests on 61 crystals, our DFT code and VASP agreed within 0.05 eV on a centre and 1 point on a share nine times in ten, but another choice of orbitals often changes a share by 10 to 60% of itself, and typically moves a centre by 0.1 eV, or by 0.3 for an early metal's d and 0.7 for a metal's p."}, "notes": ["Our DFT code projects the states on free atoms' orbitals, made orthogonal by Löwdin's method, and our own script averages over energy, so counts and shares are approximate.", "A shell's centre is the mean energy of the middle 80% of its filled states, over all its element's atoms, and its marks are the means around their 10% and 90% points. Its count includes its share of the bonds, so a formally empty shell has one too.", "What a shell has below the lowest energy that is counted, as in the 2s bands of N, O and F, is left out, so its count can be short.", "Energies are from the valence-band top, and states are counted down to −12 eV. A shell may have gaps between its marks, so its centre is a mean and needn't be a level. Weight in a distant band can pull a mark far out, and the centre too.", "The shares of the highest filled and the lowest empty state are means over any states that are degenerate with them. Those within 0.3 eV can differ, since a flatter band nearby can outweigh that state.", "The rest of the states lies in shells that aren't named, such as most elements' outer s, or in no orbital, as between the atoms. Most metals' empty p shells aren't projected on, so their neighbours' counts and shares take in part of that weight.", "The remaining notes are on the crystal's structure and ground state.", "r²SCAN can choose the wrong magnetic order, or give one to a crystal that really has none."], "caution": "The crystal's structure or ground state is in some doubt; see the notes after the results.", "structure": {"cell": {"a": 5.632, "b": 4.866, "c": 5.714, "beta": 106.59}, "sites": [["Ag", "2a", 0, 0, 0], ["Mg", "2d", 0.5, 0, 0.5], ["F", "4e", 0.1706, 0.1674, 0.4043], ["F", "4e", 0.3703, 0.7047, 0.6823]], "relaxed_in": "r²SCAN", "starting_structure": "a calculated one from the Alexandria database"}, "values": {"filled_shells": {"Ag 4d": {"electrons_per_atom": 9.3, "centre_eV": -2.23, "lower_mark_eV": -4.7, "upper_mark_eV": -0.4}, "F 2p": {"electrons_per_atom": 5.7, "centre_eV": -3.0, "lower_mark_eV": -4.7, "upper_mark_eV": -1.2}}, "shares_within_0.3_eV_of_the_valence_band_top_percent": {"Ag 4d": 53, "F 2p": 45, "the rest": 2}, "shares_within_0.3_eV_of_the_conduction_band_bottom_percent": {"Ag 4d": 60, "F 2p": 36, "the rest": 4}, "shares_of_the_highest_filled_state_percent": {"Ag 4d": 50, "F 2p": 48, "the rest": 2}, "shares_of_the_lowest_empty_state_percent": {"Ag 4d": 61, "F 2p": 35, "the rest": 4}}, "ground_state": {"method": "r²SCAN", "program": "our DFT code", "energy_above_hull_meV_per_atom": 41, "magnetic_order": "antiferromagnetic"}, "notes_on_the_results": {"notes": ["The remaining notes are on the crystal's structure and ground state.", "Without a U, the gap in r²SCAN of a compound with moments on an open d shell can be several times too narrow."]}, "run_times": {"this_property": ["Our DFT code, r²SCAN single point with density of states (24 atoms, 80 k-points, 640-point k-mesh for the density of states, spin-polarised): 1.8 min on 16 vCPUs (AMD EPYC)."]}}